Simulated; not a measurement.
{"formula": "K9Fe2S7", "space_group": "P2_13", "property": "relaxed structure and formation energy", "method": {"name": "r²SCAN+rVV10", "program": "dft"}, "notes": ["A learned potential took the relaxation's first steps, and DFT finished it. No distortion of lower symmetry was looked for, except any that an order of spins or orbitals brings, so the crystal may be unstable against one.", "The hull is built from a list of measured and predicted phases of these elements, in the same method. Most of those were relaxed by a learned potential and then loosely by DFT, which in a few left the potential's cell as it was.", "In our tests the cohesive energies of 22 transition metals missed by 0.4 eV per atom on average, and a compound carries its elements' errors in proportion.", "A label such as K1 counts that element's sites, in the structure's order.", "The formation energy is relative to bcc K, ferromagnetic bcc Fe and orthorhombic S₈.", "Our list of phases has no other structure of this formula, so none was compared.", "Without a U, the gap in r²SCAN+rVV10 of a compound with moments on an open d shell can be several times too narrow.", "r²SCAN+rVV10 can choose the wrong magnetic order, or give one to a crystal that really has none."], "values": {"formation_energy_eV_per_atom": -1.229, "energy_above_hull_meV_per_atom": 0, "cohesive_energy_eV_per_atom": 3.43, "band_gap_eV": 1.38, "gap_is_direct": true, "least_direct_gap_eV": 1.38, "density_g_per_cm3": 2.31, "volume_Å3_per_atom": 27.44, "magnetic_order": "antiferromagnetic", "kind_of_order_is_decided_in_this_method": true, "net_moment_μB_per_formula_unit": 0.0, "dimensions_of_bonding": 3, "is_polar": false, "nearest_neighbours_Å": {"Fe–S": 2.23, "K–S": 3.03}, "neighbours": {"K1 and K2": "6 S at 3.16 to 3.37 Å", "K3": "3 S at 3.14 Å [KS₃, with angles of 92°; 3 more S at 3.97 Å]", "K4": "6 S at 3.28 to 3.76 Å, 1 Fe at 3.59 Å and 2 K at 3.65 and 3.75 Å", "K5": "5 S at 3.03 to 3.23 Å [distorted KS₅ square pyramid]", "Fe1": "4 S (3 at 2.29 and 1 at 2.34 Å) [FeS₄ tetrahedron]", "Fe2": "3 S at 2.23 Å [FeS₃ trigonal plane]", "S1": "1 Fe at 2.34 Å and 6 K (3 at 3.03 and 3 at 3.33 Å)", "S2 and S3": "1 Fe at 2.23 to 2.29 Å and 7 K at 3.11 to 3.76 Å"}, "shortest_distances_of_other_pairs_Å": {"K–Fe": 3.36, "K–K": 3.44}, "lowest_mixture_of_other_formulas": [{"formula": "K3FeS3", "space_group": "P2_1/c", "share_of_atoms": 0.389, "formation_energy_eV_per_atom": -1.199, "structure_is_from": "the Materials Project"}, {"formula": "K2S", "space_group": "Fm-3m", "share_of_atoms": 0.333, "formation_energy_eV_per_atom": -1.27, "structure_is_from": "the Materials Project"}, {"formula": "K2FeS2", "space_group": "Ibam", "share_of_atoms": 0.278, "formation_energy_eV_per_atom": -1.121, "structure_is_by_analogy": true}], "energy_above_that_mixture_meV_per_atom": -28}, "structure": {"cell": {"a": 12.547}, "sites": [["K", "4a", 0.0099, 0.0099, 0.0099], ["K", "4a", 0.1917, 0.1917, 0.1917], ["K", "4a", 0.8331, 0.8331, 0.8331], ["K", "12b", 0.0437, 0.7925, 0.5724], ["K", "12b", 0.0508, 0.7491, 0.0825], ["Fe", "4a", 0.3502, 0.3502, 0.3502], ["Fe", "4a", 0.6785, 0.6785, 0.6785], ["S", "4a", 0.4581, 0.4581, 0.4581], ["S", "12b", 0.0599, 0.6893, 0.3253], ["S", "12b", 0.0827, 0.819, 0.8366]], "relaxed_in": "r²SCAN+rVV10", "before_relaxation": {"source": "a calculated one from the Materials Project", "space_group": "P2_13", "cell": {"a": 12.651}, "sites": [["K", "4a", 0.0113, 0.0113, 0.0113], ["K", "4a", 0.1913, 0.1913, 0.1913], ["K", "4a", 0.8355, 0.8355, 0.8355], ["K", "12b", 0.0423, 0.7923, 0.573], ["K", "12b", 0.0502, 0.7492, 0.0831], ["Fe", "4a", 0.3497, 0.3497, 0.3497], ["Fe", "4a", 0.6787, 0.6787, 0.6787], ["S", "4a", 0.4568, 0.4568, 0.4568], ["S", "12b", 0.0606, 0.6903, 0.3257], ["S", "12b", 0.0846, 0.819, 0.8381]]}}, "notes_on_the_results": {"notes": ["The relaxed crystal is itself among the listed phases, one from the Materials Project, and the Materials Project or the COD lists a sample in its space group.", "The band gap is direct, at X. The valence bands are as high at M, to within 0.01 eV. The conduction bands are as low at Γ, to within 0.01 eV."], "on_the_method": {"known_error": "On compounds with a large volume per atom in our tests, it missed measured formation enthalpies by 0.06 eV per atom and volumes by 1.7% on average. Its competing phases and elements may have used any of our builds. Put on one zero, their energies agreed within 0.13 meV per atom in nine of ten, but about one magnetic run in fifty ended in another state."}}, "run_times": {"relaxation_and_ground_state": ["The learned potential PET-OMat, first guess at the structure, which DFT may not use (72 atoms): 11 s on 4 vCPUs (AMD EPYC).", "r²SCAN+rVV10 single point, 22 runs: from 11 s (72 atoms, 4 k-points, spin-polarised, light settings) to 4.4 min (72 atoms, 3×3×3 k-mesh, spin-polarised) on 16 vCPUs, summing to 20 min.", "r²SCAN+rVV10 relaxation (72 atoms, 2×2×2 k-mesh, spin-polarised, 5 steps): 43 s on 16 vCPUs (AMD EPYC).", "r²SCAN+rVV10 single point with band energies, 2 runs (72 atoms, 3×3×3 k-mesh, spin-polarised): 3.8 min (bands at 18 k-points) and 6.2 min (bands at 21 k-points) on 16 vCPUs (Intel Xeon).", "Together these used 8.2 vCPU-hours."]}}